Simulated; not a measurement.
{"series": "S adatoms on faces of Ru", "what_changes": "the face", "about": "These values are gathered from the members' own records, and the series may have further members that aren't given here. A pair of members is compared in the methods that have both. The methods disagree on it if two put it in opposite orders, each by more than any stated margin, and it's otherwise too close to tell if one is within that margin. Signs are counted likewise. A percentage is null where the mean size is within the margin. Agreement between methods doesn't show that they're right.", "quantities": [{"quantity": "barrier for hopping, in the easiest direction, in eV", "methods_and_checks": ["Plane-wave PAW in the DFT code. Sites and paths were searched on a learned potential that was corrected to each member's first method, and were converged in every semilocal one, while any hybrid's values are single points. A barrier for hopping is the highest saddle on the lowest route that was found from the adatom's lowest site to a copy of it, less that site's energy. On flat faces, mostly of metals, r²SCAN+rVV10's barriers have a median error of 26% against 87 measurements, which misses our mark of 20%."], "members": [{"member": "Ru(0001)", "note": "Its own record lists a doubt.", "r²SCAN+rVV10": 0.508, "PBEsol": 0.506, "RPBE": 0.464}, {"member": "Ru(10-10)", "note": "Its own record lists a doubt.", "PBEsol": 0.592, "r²SCAN+rVV10": 0.591, "RPBE": 0.515}], "agreement": {"margin": 0.02, "all methods": {"on_each_member's_sign": {"agree": 2, "disagree": 0}, "on_each_pair's_order": {"agree": 1, "disagree": 0}}, "PBEsol against r²SCAN+rVV10": {"on_each_member's_sign": {"agree": 2, "disagree": 0}, "on_each_pair's_order": {"agree": 1, "disagree": 0}, "mean_difference": -0.0005, "mean_absolute_difference_as_percent_of_the_mean_size": 0.3, "mean_absolute_difference_in_changes_between_members_as_percent_of_their_mean_size": 3.6}, "RPBE against r²SCAN+rVV10": {"on_each_member's_sign": {"agree": 2, "disagree": 0}, "on_each_pair's_order": {"agree": 1, "disagree": 0}, "mean_difference": -0.06, "mean_absolute_difference_as_percent_of_the_mean_size": 10.9, "mean_absolute_difference_in_changes_between_members_as_percent_of_their_mean_size": 38.6}}}, {"quantity": "adsorption energy, in eV", "methods_and_checks": ["Plane-wave PAW in the DFT code. Sites and paths were searched on a learned potential that was corrected to each member's first method, and were converged in every semilocal one, while any hybrid's values are single points. An adsorption energy is from the clean slab and the free atom, and is negative where the atom binds. Against 26 measured adsorption energies of metal atoms, nearly all on metals, r²SCAN+rVV10's median error is 26% (0.53 eV; always guessing the measured median gives 15%), and it binds too strongly in 21. That misses our mark of 10%."], "members": [{"member": "Ru(0001)", "note": "Its own record lists a doubt.", "r²SCAN+rVV10": -6.033, "PBEsol": -6.299, "RPBE": -5.306}, {"member": "Ru(10-10)", "note": "Its own record lists a doubt.", "PBEsol": -6.507, "r²SCAN+rVV10": -6.194, "RPBE": -5.42}], "agreement": {"margin": 0.02, "all methods": {"on_each_member's_sign": {"agree": 2, "disagree": 0}, "on_each_pair's_order": {"agree": 1, "disagree": 0}}, "PBEsol against r²SCAN+rVV10": {"on_each_member's_sign": {"agree": 2, "disagree": 0}, "on_each_pair's_order": {"agree": 1, "disagree": 0}, "mean_difference": -0.289, "mean_absolute_difference_as_percent_of_the_mean_size": 4.7, "mean_absolute_difference_in_changes_between_members_as_percent_of_their_mean_size": 29.2}, "RPBE against r²SCAN+rVV10": {"on_each_member's_sign": {"agree": 2, "disagree": 0}, "on_each_pair's_order": {"agree": 1, "disagree": 0}, "mean_difference": 0.751, "mean_absolute_difference_as_percent_of_the_mean_size": 12.3, "mean_absolute_difference_in_changes_between_members_as_percent_of_their_mean_size": 29.2}}}]}